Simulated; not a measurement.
{"formula": "Ba10Cu5O17", "space_group": "P-1", "property": "vacancy", "of": {"defect": "Ba vacancy", "charge": 0}, "method": {"name": "r²SCAN supercell, relaxed in a fixed cell", "program": "dft", "known_error": "In 25 pure metals the vacancy's energy was 0.3 eV from the measured one on average and up to 1.1 eV off; no alloy or metallic compound was checked, and of magnetic compounds only two oxides, whose O vacancies were 0.3 and 0.9 eV too high."}, "notes": ["An element's sites are numbered in the order in which the structure lists them.", "The remaining notes are on the crystal's structure and ground state.", "Without a U, r²SCAN can turn an insulating oxide or halide with moments into a metal.", "r²SCAN can give a metal moments that are too large, or that the real one lacks, and can choose the wrong order."], "values": {"formation_energy_with_its_atom_put_in_its_element_eV": null, "element_as": null, "change_of_net_moment_muB": null}, "structure": {"cell": {"a": 5.707, "b": 8.989, "c": 10.693, "alpha": 93.84, "beta": 91.67, "gamma": 107.13}, "sites": [["Ba", "2i", 0.0351, 0.0304, 0.684], ["Ba", "2i", 0.1995, 0.3733, 0.9109], ["Ba", "2i", 0.2185, 0.4288, 0.283], ["Ba", "2i", 0.3956, 0.7729, 0.5127], ["Ba", "2i", 0.4111, 0.8253, 0.882], ["Cu", "1a", 0, 0, 0], ["Cu", "2i", 0.2074, 0.3988, 0.6008], ["Cu", "2i", 0.3831, 0.7929, 0.206], ["O", "1h", 0.5, 0.5, 0.5], ["O", "2i", 0.0774, 0.6917, 0.3072], ["O", "2i", 0.0884, 0.1759, 0.1161], ["O", "2i", 0.0988, 0.2291, 0.4747], ["O", "2i", 0.2786, 0.0854, 0.914], ["O", "2i", 0.28, 0.5842, 0.711], ["O", "2i", 0.2849, 0.632, 0.0748], ["O", "2i", 0.4107, 0.2968, 0.7036], ["O", "2i", 0.4524, 0.9812, 0.3089]], "relaxed_in": "r²SCAN", "starting_structure": "a calculated one from the Materials Project"}, "ground_state": {"method": "r²SCAN", "program": "dft", "energy_above_hull_meV_per_atom": 40, "magnetic_order": "antiferromagnetic"}, "notes_on_the_results": {"notes": ["Its energy isn't settled. It changes the moments of atoms over 5.1 Å away by up to 0.3 μB, so the supercell has left the crystal's magnetic state. In a supercell of 64 atoms that repeats every 9.0 Å, the calculation gave 6.85 eV for the vacancy on Ba5, against bcc Ba (space group Im-3m). The vacancy is set against the supercell relaxed without it, which lies 0.07 eV under the undistorted crystal. A lone vacancy's energy in this crystal may be very different, so nothing here counts as a value. A learned potential (PET-OMat) gave DFT its first guess."]}, "run_times": {"this_property": ["The learned potential PET-OMat, relaxations of a supercell with a vacancy (63 atoms, 5 defect positions): 1.7 min on 16 vCPUs (AMD EPYC).", "r²SCAN relaxation in a fixed cell, 15 runs (18 k-points, spin-polarised): from 2.1 min (63 atoms, 6 steps) to 4.1 min (63 atoms, 5 steps) on 16 vCPUs (AMD EPYC), summing to 48 min.", "r²SCAN single point, 12 runs: from 29 s (63 atoms, 18 k-points) to 11 min (63 atoms, 144 k-points, spin-polarised) on 16 vCPUs (AMD EPYC), summing to 44 min.", "Together these used 25 vCPU-hours.", "Its runs, timed or not, include those on the perfect crystal, but not any shared ones behind its element's energy."]}}